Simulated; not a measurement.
{"formula": "Y4C2P", "space_group": "Cmcm", "property": "relaxed structure and formation energy", "method": {"name": "r²SCAN", "program": "dft", "known_error": "On alloys and other crystals with few anions or none in our tests, it missed measured formation enthalpies by 0.05 eV per atom and volumes by 1.5% on average. Its competing phases and elements may have used any of our builds. Put on one zero, their energies agreed within 0.13 meV per atom in nine of ten, but about one magnetic run in fifty ended in another state."}, "notes": ["A learned potential took the relaxation's first steps, and DFT finished it. No distortion of lower symmetry was looked for, except any that an order of spins or orbitals brings, so the crystal may be unstable against one.", "In our tests the cohesive energies of 22 transition metals missed by 0.4 eV per atom on average, and a compound carries its elements' errors in proportion.", "A label such as Y1 counts that element's sites, in the structure's order.", "Our list of phases has no other structure of this formula, so none was compared."], "caution": "Some of these results are doubtful; see the notes after them.", "values": {"formation_energy_eV_per_atom": -0.849, "energy_above_hull_meV_per_atom": 0, "cohesive_energy_eV_per_atom": 5.86, "band_gap_eV": 0.0, "states_at_fermi_level_per_eV_per_atom": 0.12, "unenhanced_sommerfeld_coefficient_mJ_per_K2_per_mol_of_atoms": 0.28, "density_g_per_cm3": 4.88, "volume_Å3_per_atom": 19.95, "magnetic_order": "antiferromagnetic", "kind_of_order_is_decided_in_this_method": true, "net_moment_μB_per_formula_unit": 0.0, "dimensions_of_bonding": 3, "is_polar": false, "nearest_neighbours_Å": {"Y–C": 2.42, "Y–P": 2.79}, "neighbours": {"Y1": "4 C at 2.59 Å, 2 P at 3.37 Å and 12 Y at 3.48 to 3.74 Å [YC₄P₂ octahedron]", "Y2": "2 C at 2.52 Å (138° apart), 2 P at 2.79 Å and 10 Y (4 at 3.56, 4 at 3.69 and 2 at 3.74 Å)", "Y3": "3 C (1 at 2.42 and 2 at 2.52 Å), 2 P at 2.95 Å and 10 Y at 3.32 to 3.74 Å", "C": "6 Y (1 at 2.42, 3 at 2.52 and 2 at 2.59 Å)", "P": "8 Y (2 at 2.79, 4 at 2.95 and 2 at 3.37 Å)"}, "lowest_mixture_of_other_formulas": [{"formula": "Y2C", "space_group": "R-3m", "share_of_atoms": 0.514, "formation_energy_eV_per_atom": -0.418, "structure_is_from": "the Materials Project"}, {"formula": "YP", "space_group": "Fm-3m", "share_of_atoms": 0.286, "formation_energy_eV_per_atom": -1.872, "structure_is_from": "the Materials Project"}, {"formula": "Y3C4", "space_group": "P4/mnc", "share_of_atoms": 0.2, "formation_energy_eV_per_atom": -0.475, "structure_is_from": "the Materials Project"}], "energy_above_that_mixture_meV_per_atom": -4}, "structure": {"cell": {"a": 3.741, "b": 12.077, "c": 12.362}, "sites": [["Y", "4a", 0, 0, 0], ["Y", "4c", 0, 0.4395, 0.25], ["Y", "8f", 0, 0.2657, 0.6097], ["C", "8f", 0, 0.3648, 0.0601], ["P", "4c", 0, 0.1109, 0.25]], "relaxed_in": "r²SCAN", "before_relaxation": {"source": "a calculated one from the Alexandria database", "space_group": "Cmcm", "cell": {"a": 3.75, "b": 12.091, "c": 12.341}, "sites": [["Y", "4a", 0, 0, 0], ["Y", "4c", 0, 0.4407, 0.25], ["Y", "8f", 0, 0.2665, 0.6097], ["C", "8f", 0, 0.3646, 0.0611], ["P", "4c", 0, 0.1103, 0.25]]}}, "notes_on_the_results": {"notes": ["The hull is built from a list of measured and predicted phases of these elements, in the same method. Most of those were relaxed by a learned potential and then loosely by DFT, which in a few left the potential's cell as it was. Unlike the crystal, the competing phases and elements weren't searched for opposed orders of spins that no one atom holds, which could lower some of them.", "The states at the Fermi level are averaged over about 0.1 eV. Its bands overlap so little that this average may be what gives it most of them, so they and the Sommerfeld coefficient are only rough.", "Through its 4 C and 2 P, Y1 shares edges with 12 Y, and corners with 10 Y (Y–C/P–Y 133 to 177°). Through its 2 C and 2 P, Y2 shares edges with 6 Y, and corners with 12 Y (Y–C/P–Y 84 to 171°). Through its 3 C and 2 P, Y3 shares edges with 9 Y, and corners with 11 Y (Y–C/P–Y 90 to 177°).", "The formation energy is relative to hcp Y (ferromagnetic in r²SCAN, unlike the real metal; the moments lower that metal by about 40 meV per Y atom), graphite and black P (measured enthalpies usually start from red P or else from white P, which lies higher).", "Each spin is spread over several atoms or lies between them. The spin density's absolute value adds up to 0.86 μB per formula unit, and the moments within atomic spheres, without their signs, to 0.17. The state that counts as parallel spins has a net moment of 0.97 μB per formula unit. DFT often gives a metal weak moments that the real one lacks, so this one's may not be real.", "It has no gap, as the valence and conduction bands overlap, by at least 0.15 eV."]}, "run_times": {"relaxation_and_ground_state": ["The learned potential PET-MAD, first guess at the structure, which DFT may not use (14 atoms): 11 s on 4 vCPUs (AMD EPYC).", "r²SCAN single point, 2 runs (14 atoms): 13 s (40 k-points, spin-polarised) and 18 s (192 k-points, light settings) on 4 vCPUs (AMD EPYC).", "r²SCAN single point, 9 runs: from 9 s (14 atoms, 324 k-points) to 54 s (28 atoms, 96 k-points, spin-polarised, light settings) on 16 vCPUs (AMD EPYC), summing to 3.3 min.", "r²SCAN relaxation, 2 runs (14 atoms, 180 k-points, 5 steps): 12 s and 20 s (spin-polarised) on 16 vCPUs (AMD EPYC).", "r²SCAN single point, 25 runs (spin-polarised): from 10 s (14 atoms, 80 k-points, light settings) to 9.2 min (14 atoms, 768 k-points) on 4 vCPUs (Intel Xeon), summing to 50 min.", "r²SCAN single point with band energies, 3 runs (14 atoms, 324 k-points, spin-polarised): from 2.6 min (bands at 11 k-points) to 5.1 min (bands at 147 k-points) on 4 vCPUs (Intel Xeon), summing to 12 min.", "Together these used 5.2 vCPU-hours."]}}